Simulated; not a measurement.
{"material": "amorphous Ge₄₀In₁₄Se₄₆", "nominal_atomic_percent": {"Ge": 40.0, "In": 14.0, "Se": 46.0}, "how_its_cells_were_made": "A learned potential (a NEP) cooled 6 melts of about 100 atoms (starting temperature 1200 K) at 0.7 K/ps, under 0.3 GPa, and another, PET-MAD, annealed them. VASP, in r²SCAN+rVV10 without spin, then relaxed each glass's atoms and volume at 0 K. The melts were cooled under a load, which was chosen to bring six trial glasses near their measured densities. So fast a quench leaves more disorder than a real glass has, and the composition may really crystallise or unmix.", "cell": "Number 1 of 6. One cell's values scatter about the glass's.", "atoms_in_the_cell": {"Ge": 40, "In": 14, "Se": 46}, "structure": {"method": "A learned potential's quench, last relaxed in r²SCAN+rVV10 by our DFT code.", "cubic_cell_side_angstrom": 13.759, "positions_angstrom": {"Ge": [[4.0, 1.31, 9.36], [4.77, 5.02, 2.69], [5.74, 7.2, 1.94], [5.48, 11.45, 11.96], [10.74, 8.01, 5.9], [0.42, 0.67, 1.37], [10.77, 1.57, 0.38], [8.32, 4.1, 12.04], [8.36, 1.4, 0.13], [0.54, 1.07, 12.72], [4.29, 13.63, 11.54], [12.67, 6.98, 9.11], [2.95, 9.31, 9.8], [9.49, 7.35, 3.85], [11.29, 10.24, 7.24], [6.31, 1.25, 8.03], [4.1, 8.34, 5.89], [2.51, 8.54, 3.84], [11.35, 1.36, 4.17], [3.75, 10.03, 13.35], [2.99, 7.59, 8.02], [6.44, 10.22, 4.46], [5.21, 3.17, 13.52], [13.13, 2.87, 5.39], [11.85, 0.23, 2.05], [5.44, 1.98, 4.61], [11.94, 1.1, 12.05], [0.69, 6.74, 7.31], [0.82, 10.36, 8.91], [7.1, 7.96, 3.84], [6.95, 9.74, 13.66], [12.94, 7.0, 5.34], [1.59, 11.24, 13.46], [4.93, 10.84, 9.54], [10.3, 6.65, 10.1], [8.94, 8.77, 10.07], [1.85, 13.05, 11.8], [11.5, 0.83, 8.01], [1.12, 12.74, 9.51], [4.11, 9.04, 1.88]], "In": [[12.61, 4.84, 12.59], [8.13, 12.42, 10.67], [3.65, 4.47, 6.43], [6.83, 6.19, 8.17], [8.7, 13.47, 5.85], [8.78, 10.73, 1.91], [5.09, 6.5, 11.79], [12.74, 8.06, 1.5], [11.45, 11.17, 12.91], [9.05, 3.88, 5.83], [5.53, 0.32, 2.3], [2.92, 12.48, 5.41], [0.34, 3.38, 9.74], [0.87, 4.56, 2.44]], "Se": [[8.98, 5.05, 3.52], [4.17, 5.76, 9.1], [5.9, 6.67, 5.57], [1.04, 10.09, 6.62], [12.55, 4.99, 4.06], [0.38, 6.07, 10.71], [9.14, 9.88, 12.3], [12.38, 9.41, 9.52], [0.92, 4.33, 7.33], [8.79, 4.79, 9.7], [5.34, 10.32, 6.56], [1.47, 3.14, 12.09], [9.44, 6.41, 7.15], [1.63, 2.12, 2.81], [0.4, 0.96, 8.3], [11.32, 3.22, 7.12], [10.71, 6.63, 12.41], [10.14, 8.03, 1.63], [3.36, 12.77, 8.48], [4.99, 11.22, 2.8], [13.37, 8.88, 3.88], [7.01, 7.03, 13.65], [11.51, 13.29, 5.78], [5.84, 3.89, 11.34], [3.27, 1.91, 5.66], [9.02, 10.41, 8.36], [11.6, 3.0, 10.66], [6.61, 8.19, 10.0], [2.93, 8.15, 11.99], [4.11, 1.08, 13.7], [8.2, 1.57, 11.55], [0.56, 6.26, 0.53], [6.0, 13.66, 5.99], [7.56, 13.04, 0.75], [11.4, 11.61, 1.75], [8.7, 11.06, 4.67], [11.39, 12.83, 10.91], [11.76, 3.6, 1.01], [8.91, 1.64, 4.07], [6.66, 3.49, 7.01], [13.51, 9.59, 13.05], [8.64, 0.59, 8.38], [7.05, 3.11, 1.27], [3.72, 4.88, 0.38], [1.58, 12.34, 1.82], [2.71, 5.97, 3.83]]}}, "density": {"method": "The volume that VASP's r²SCAN+rVV10 gave after the learned potential's quench.", "known_error": "It was about 4% under the measured density in 32 chalcogenide glasses and films.", "g_per_cm3": 5.19}, "thermal_conductivity": {"method": "Calculated by the harmonic theory of Allen and Feldman, in r²SCAN+rVV10 without spin, by our plane-wave PAW DFT code. That relaxed the cell's atoms again at its volume, to 0.003 eV/Å, and found its force constants by perturbation theory, at 300 eV and Γ. They were interpolated to 4×4×4 wavevectors. The long-ranged forces of the Born charges are left out in this cell, where the filled and empty levels at that k-point, which may be a defect's, lie within 0.5 eV, and the levels there are smeared by 0.05 eV. A mode's diffusivity sums its couplings to the others by the heat flux, and we gave that sum's delta function a Gaussian's standard deviation of 0.41 meV, which is four spacings of the lower half of the modes. The modes have Bose–Einstein statistics, and the structure is frozen at every temperature. Anharmonicity, the long free paths of sound waves, any electrons' heat and a film's interfaces are left out.", "known_error": "It usually reads low, and it failed its check on changes. For about 35 chalcogenide glasses and films at room temperature, it gave a median of about 0.75 of the measured value, and 0.6 to 1.15 for eight in ten. Most bulk selenides read about 0.7, as did Ge₂Sb₂Te₅, the best-measured film, while one laboratory's films and two Te-rich glasses mostly read high. It followed the changes among bulk Ge–Ga–Se glasses, but among like tellurides it did worse than assuming none. Other temperatures are unchecked, and many such glasses soften or crystallise below 600 K.", "at_300_k_w_per_m_k": 0.211, "along_x_y_and_z_at_300_k_w_per_m_k": [0.205, 0.21, 0.217], "by_temperature_w_per_m_k": {"100 K": 0.187, "150 K": 0.201, "200 K": 0.206, "250 K": 0.209, "300 K": 0.211, "400 K": 0.212, "500 K": 0.213, "600 K": 0.213}}, "run_times": ["r²SCAN+rVV10 relaxation, perturbation theory and Allen–Feldman sums in our DFT code (100 atoms): 855 s on 16 vCPUs (AMD EPYC)."]}